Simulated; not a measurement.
{"formula": "RbRuF5", "space_group": "C2/c", "property": "relaxed structure and formation energy", "method": {"name": "r²SCAN", "program": "dft", "known_error": "On oxides and halides in our tests, it missed measured formation enthalpies by 0.07 eV per atom and volumes by 1% on average. Its competing phases and elements may have used any of our builds. Put on one zero, their energies agreed within 0.13 meV per atom in nine of ten, but about one magnetic run in fifty ended in another state."}, "notes": ["The hull is built from a list of measured and predicted phases of these elements, in the same method. Most of those were relaxed by a learned potential and then loosely by DFT, which in a few left the potential's cell as it was.", "In our tests the cohesive energies of 22 transition metals missed by 0.4 eV per atom on average, and a compound carries its elements' errors in proportion.", "A label such as F1 counts that element's sites, in the structure's order.", "The formation energy is relative to bcc Rb, hcp Ru and F₂ molecules.", "The calculation leaves out spin–orbit coupling, which is strong on Ru, and can change or remove the moments, and with them the order and any gap.", "r²SCAN can choose the wrong magnetic order, or give one to a crystal that really has none."], "caution": "Some of these results are doubtful; see the notes after them.", "structure": {"cell": {"a": 7.92, "b": 7.772, "c": 7.519, "beta": 93.48}, "sites": [["Rb", "4e", 0, 0.5362, 0.25], ["Ru", "4a", 0, 0, 0], ["F", "4e", 0, -0.0854, 0.25], ["F", "8f", 0.0674, 0.2293, 0.0663], ["F", "8f", 0.2307, 0.0556, 0.4947]], "relaxed_in": "r²SCAN", "before_relaxation": {"source": "a calculated one from the Alexandria database", "space_group": "C2/c", "cell": {"a": 9.872, "b": 7.539, "c": 8.117, "beta": 111.22}, "sites": [["Rb", "4e", 0, 0.4834, 0.25], ["Ru", "4a", 0, 0, 0], ["F", "4e", 0, 0.0239, 0.25], ["F", "8f", 0.0497, 0.2502, 0.0048], ["F", "8f", 0.2008, 0.0634, 0.5933]]}}, "values": {"formation_energy_eV_per_atom": -2.365, "energy_above_hull_meV_per_atom": 29, "cohesive_energy_eV_per_atom": 4.0, "band_gap_eV": 0.72, "gap_is_direct": false, "least_direct_gap_eV": 0.73, "density_g_per_cm3": 4.05, "volume_Å3_per_atom": 16.5, "magnetic_order": "antiferromagnetic", "kind_of_order_is_decided_in_this_method": true, "net_moment_μB_per_formula_unit": 0.0, "dimensions_of_bonding": 3, "is_polar": false, "nearest_neighbours_Å": {"Ru–F": 1.88, "Rb–F": 2.82}, "neighbours": {"Rb": "9 F at 2.82 to 3.02 Å", "Ru": "6 F (2 at 1.88, 2 at 1.92 and 2 at 1.99 Å) [RuF₆ octahedron, angles 85 to 95°]", "F1": "2 Ru at 1.99 Å (141° apart) and 1 Rb at 2.94 Å", "F2": "1 Ru at 1.92 Å and 2 Rb at 2.82 and 3.02 Å", "F3": "1 Ru at 1.88 Å and 2 Rb at 2.87 and 2.90 Å"}, "shortest_distances_of_other_pairs_Å": {"Ru–Ru": 3.76, "Rb–Rb": 3.8}, "lowest_mixture_of_other_formulas": [{"formula": "RbRuF6", "space_group": "R-3", "share_of_atoms": 0.762, "formation_energy_eV_per_atom": -2.395, "structure_is_from": "our own calculations"}, {"formula": "Rb2RuF6", "space_group": "P-3m1", "share_of_atoms": 0.214, "formation_energy_eV_per_atom": -2.604, "structure_is_from": "OQMD"}, {"formula": "Ru", "share_of_atoms": 0.024}], "energy_above_that_mixture_meV_per_atom": 18}, "notes_on_the_results": {"notes": ["DFT reaches this structure both by itself and after a learned potential has taken the relaxation's first steps. No distortion of lower symmetry was looked for, except any that an order of spins or orbitals brings, so the crystal may be unstable against one.", "The crystal's relaxation moved far from the starting structure.", "Through its 6 F, Ru shares corners with 2 Ru (Ru–F–Ru 141°). That count leaves out Rb.", "The crystal lies 29 meV per atom above another structure of this formula, one built by analogy in space group P2_12_12_1. That structure has a formation energy of −2.394 eV per atom and 15.9 Å³ per atom, and is listed with 28 atoms in its primitive cell. On its own mesh of k-points, that structure's gap is 0.9 eV in r²SCAN (a full calculation may find another magnetic order, and a gap that differs by about 1 eV).", "Against the structure on which the magnetic orders were first compared, the lowest one's relaxation shifts atoms by up to 0.09 Å.", "The band gap is indirect, from the zone-boundary point k = (0, 0, 0.5) to the zone-boundary point k = (0.5, 0.5, −0.5). The least direct gap lies at a point near k = (0.43, 0.03, −0.51). Here k is in the reciprocal axes of the conventional cell.", "Without a U, the gap in r²SCAN of a compound with moments on an open d shell can be several times too narrow."]}, "run_times": {"relaxation_and_ground_state": ["The learned potential PET-MAD, first guess at the structure, which DFT may not use (14 atoms): 16 s on 4 vCPUs (Intel Xeon).", "r²SCAN single point, 3 runs (14 atoms): from 17 s (96 k-points, light settings) to 33 s (45 k-points, spin-polarised) on 4 vCPUs (Intel Xeon), summing to 83 s.", "r²SCAN single point, 19 runs (spin-polarised): from 8 s (14 atoms, 100 k-points, light settings) to 34 s (28 atoms, 64 k-points, light settings) on 16 vCPUs (Intel Xeon), summing to 6.7 min.", "r²SCAN relaxation, 4 runs (14 atoms, spin-polarised): from 5 s (36 k-points, 2 steps) to 52 s (96 k-points, 9 steps) on 16 vCPUs, summing to 97 s.", "r²SCAN single point with band energies, 2 runs (14 atoms, 192 k-points, spin-polarised): 34 s (bands at 51 k-points) and 35 s (bands at 288 k-points) on 16 vCPUs (Intel Xeon).", "Together these used 2.6 vCPU-hours."]}}